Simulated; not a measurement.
{"material": "amorphous SiO₂/largely crystalline HfO₂ with an oxide layer of 75% Lu and 25% Ga", "family": "dipole layers between amorphous silica and largely crystalline hafnia", "design": {"dopant": "Ga", "codopant": "Lu", "share": 75}, "added_cations_1e14_per_cm2": {"Ga": 1.81, "Lu": 5.44}, "method": "Learned potentials made this structure. NEP89 quenched the two films, and PET-MAD relaxed them, and then, with every mass set to 25 u, melted the middle of the stack at 5000 K, held it at 3200 K for 4.5 ps, cooled it to 1400 K in 9 ps and then to 100 K, and relaxed it. r²SCAN at 500 eV (PAW, Γ point, dipole correction) then relaxed it for up to 12 steps, towards 0.12 eV/Å. Atoms tagged 0 stayed where the potentials put them, and those tagged 2 moved as one body. The undoped stacks' and crystalline oxides' values were calculated beforehand in the DFT code, with the same PAW files. A threshold shift is the vacuum step of a blank, which is the same stack with a layer of HfO₂, less this stack's.", "check_against_measurements": "This method missed its check: for six elements, differences between mean shifts were 0.32 V off, where 0.25 was allowed and predicting no change gives 0.44. That supports a large change's direction, and not its size. The other quantities are unchecked. No measured shift was compared for Ga. No measured shift was compared for Lu.", "limits": "There is no silicon channel, gate metal or fixed charge, and the layer was put at the interface by hand. The potentials have no explicit long-range electrostatics. PET-MAD's energies favour large dipoles more than r²SCAN's do, so it probably exaggerates differences between layers. The slab's free faces can set its gap. The melt's height is fixed by an assumed volume for each oxide, which the added thickness mostly repeats.", "note": "This is one small glass. Its step scatters from glass to glass by 0.6 to 1.2 V, depending on the layer, so only the mean of many is a prediction. A state's shares are as the DFT code divides it among the atoms, and another division would give other shares.", "zero_of_the_shifts": "The blank only adds HfO₂ to HfO₂, which should shift nothing, yet its vacuum step lies 0.26 ± 0.05 V from that of the stack with no layer, for an unknown cause. So the zero of these shifts is unsure by about that much, and those from the blank were mostly more negative than the measured ones. This layer's mean shift is negative from the blank and positive from the stack with no layer, so the calculation doesn't show which way it moves a threshold.", "threshold_shift_of_all_cells_V": {"mean": -0.138, "standard_error": 0.07, "cells": 128, "mean_from_the_stack_with_no_layer": 0.127}, "r2SCAN": {"vacuum_step_hafnia_less_silica_eV": -1.904, "slab_gap_eV": 4.033, "highest_filled_state_shares": {"Si": 0.01, "O": 0.85, "Hf": 0.01, "Lu": 0.12, "Ga": 0.0}, "lowest_empty_state_shares": {"Si": 0.0, "O": 0.4, "Hf": 0.58, "Lu": 0.0, "Ga": 0.02}, "threshold_shift_V": 1.283, "largest_force_left_eV_per_angstrom": 0.1, "dopants": {"Ga": {"effective_coordination_number": 4.64, "oxygen_bond_angstrom": 1.926, "share_of_its_oxygens_on_Si": 0.1, "share_of_its_oxygens_on_Hf": 0.8}, "Lu": {"effective_coordination_number": 5.15, "oxygen_bond_angstrom": 2.188, "share_of_its_oxygens_on_Si": 0.38, "share_of_its_oxygens_on_Hf": 0.62}}, "Si_O_Si_bridges": 43, "oxygens_on_one_Si": 10, "O_O_bonds": 0}, "structure_from_the_learned_potentials": {"cell_angstrom": [10.5, 10.5, 29.0], "elements": "Si O O Si Si O O O O Si O O O Si O Si O Si O O O O Si O Si Si Si Si O O Si O O O Si Si Si Si O O O O Si O O O Si O O O O O O O O Si O O O O O O O O O Si O Si O Si O Si O O O Hf O O Hf O Hf Hf Hf O O Hf Hf O Hf O O O Hf O Hf O O O O O Hf Hf O O Hf O Hf O O O O O O Hf Hf O O Hf O O O O O Hf O Hf O O O Hf O Hf O O O Hf Hf O O Hf O O O O Lu O Lu O O O Lu Ga O Lu O O Ga O Lu O Lu O O O", "tags": "01111010111010101101110001110011001101001000010100111111110111100010000121221121212121122221121111212221221111211112212212112222221221121211212111111111111111111111", "positions_angstrom": [[6.169, 8.598, 8.48], [0.757, 10.389, 11.549], [9.838, 3.198, 9.586], [9.838, 9.822, 11.011], [7.746, 4.905, 12.128], [3.147, 6.063, 6.72], [3.85, 5.426, 10.042], [7.966, 6.501, 5.977], [5.444, 8.175, 9.866], [9.069, 7.541, 13.096], [5.862, 2.881, 15.379], [3.481, 0.656, 8.14], [7.22, 3.806, 13.197], [1.668, 5.991, 7.41], [9.042, 7.717, 14.755], [1.436, 3.488, 6.111], [6.267, 8.823, 12.383], [1.321, 1.251, 12.25], [7.749, 8.847, 8.671], [8.364, 2.287, 15.095], [4.977, 1.295, 10.162], [2.275, 6.914, 11.621], [9.06, 3.06, 6.457], [9.16, 4.525, 7.101], [2.323, 1.757, 8.328], [10.468, 3.807, 10.946], [5.065, 5.014, 11.076], [2.319, 5.942, 10.301], [2.502, 4.258, 5.098], [5.231, 5.897, 5.32], [8.684, 7.781, 9.418], [9.224, 4.534, 11.636], [0.892, 1.212, 8.849], [1.892, 6.64, 8.89], [6.183, 7.706, 11.259], [7.229, 3.454, 14.779], [6.396, 6.218, 6.464], [1.423, 6.753, 13.008], [6.425, 4.864, 7.401], [9.197, 1.808, 7.49], [7.871, 6.379, 12.919], [5.918, 7.503, 7.32], [6.14, 3.351, 6.824], [2.119, 2.193, 6.775], [5.834, 2.175, 7.894], [2.915, 2.749, 9.492], [3.899, 4.96, 5.748], [5.288, 6.443, 11.858], [10.445, 3.09, 5.516], [4.702, 3.563, 6.075], [2.497, 3.203, 15.487], [2.875, 1.455, 11.816], [1.217, 4.783, 10.64], [0.473, 2.574, 11.872], [6.676, 4.705, 10.874], [3.828, 2.28, 10.788], [4.463, 3.561, 11.571], [9.237, 0.599, 10.087], [7.493, 2.953, 5.942], [2.431, 8.444, 16.551], [7.688, 7.236, 10.596], [9.978, 8.556, 10.004], [1.167, 0.943, 13.833], [9.209, 6.753, 8.308], [0.376, 6.528, 6.49], [5.028, 0.92, 8.558], [9.104, 9.051, 12.337], [9.854, 1.72, 8.973], [5.696, 10.062, 8.058], [9.309, 6.097, 6.86], [1.32, 4.409, 7.471], [1.622, 4.521, 15.106], [7.437, 10.196, 22.084], [7.329, 6.214, 18.081], [2.183, 2.461, 23.85], [5.687, 3.832, 22.374], [0.123, 3.985, 15.097], [7.447, 1.073, 18.122], [3.939, 6.416, 23.477], [2.272, 8.62, 20.067], [2.187, 3.831, 22.377], [5.86, 10.205, 18.365], [9.186, 9.082, 22.377], [9.068, 6.352, 19.998], [5.69, 5.271, 23.901], [7.463, 2.314, 19.76], [9.2, 5.022, 18.575], [7.435, 7.67, 21.893], [0.439, 6.418, 23.477], [0.434, 7.67, 21.893], [9.187, 7.712, 23.85], [5.702, 8.902, 20.224], [2.334, 9.87, 18.068], [5.688, 0.021, 23.9], [4.281, 7.352, 16.311], [1.958, 5.395, 13.758], [7.667, 4.833, 15.486], [7.451, 3.784, 18.379], [2.184, 7.711, 23.852], [1.362, 7.939, 14.121], [2.186, 9.082, 22.378], [7.438, 6.417, 23.476], [3.932, 7.67, 21.894], [4.013, 8.175, 14.539], [0.437, 1.168, 23.475], [0.437, 10.195, 22.087], [0.424, 2.336, 19.823], [5.715, 1.073, 19.907], [2.221, 3.576, 20.162], [1.918, 1.012, 19.416], [0.433, 2.419, 21.891], [0.333, 3.521, 18.135], [9.24, 8.809, 20.275], [2.118, 4.733, 18.307], [7.451, 7.524, 19.77], [9.187, 0.02, 23.9], [3.93, 2.419, 21.891], [5.638, 4.919, 18.475], [0.438, 4.946, 22.087], [2.188, 0.02, 23.901], [1.842, 0.504, 16.485], [5.684, 2.462, 23.846], [9.539, 6.297, 17.01], [4.094, 7.603, 19.843], [2.19, 5.269, 23.902], [3.937, 1.168, 23.475], [9.184, 2.462, 23.846], [3.937, 4.946, 22.087], [5.684, 7.712, 23.848], [9.187, 3.833, 22.375], [4.059, 0.738, 18.022], [7.438, 1.169, 23.473], [3.936, 10.195, 22.087], [9.316, 1.168, 19.813], [3.586, 6.054, 18.697], [5.686, 9.083, 22.376], [3.938, 2.15, 19.674], [7.432, 2.422, 21.89], [5.582, 3.555, 20.191], [7.716, 6.634, 16.067], [9.188, 5.271, 23.9], [0.85, 6.028, 19.072], [7.438, 4.948, 22.085], [9.214, 3.643, 20.263], [2.417, 9.754, 14.696], [0.451, 8.784, 18.161], [0.54, 7.478, 16.176], [7.459, 8.884, 18.263], [5.742, 6.323, 19.98], [6.179, 0.082, 16.212], [0.291, 1.918, 15.535], [7.763, 0.998, 16.242], [6.186, 7.918, 15.819], [9.226, 10.062, 18.444], [5.14, 5.605, 16.649], [10.363, 6.718, 12.57], [0.3, 7.644, 19.879], [4.122, 0.407, 14.493], [4.144, 1.909, 15.976], [3.947, 3.448, 18.119], [5.657, 9.435, 14.292], [4.37, 8.648, 18.044], [1.884, 5.627, 16.365], [9.49, 0.35, 16.453]]}, "structure_after_r2SCAN": {"cell_angstrom": [10.5, 10.5, 29.0], "elements": "Si O O Si Si O O O O Si O O O Si O Si O Si O O O O Si O Si Si Si Si O O Si O O O Si Si Si Si O O O O Si O O O Si O O O O O O O O Si O O O O O O O O O Si O Si O Si O Si O O O Hf O O Hf O Hf Hf Hf O O Hf Hf O Hf O O O Hf O Hf O O O O O Hf Hf O O Hf O Hf O O O O O O Hf Hf O O Hf O O O O O Hf O Hf O O O Hf O Hf O O O Hf Hf O O Hf O O O O Lu O Lu O O O Lu Ga O Lu O O Ga O Lu O Lu O O O", "tags": "01111010111010101101110001110011001101001000010100111111110111100010000121221121212121122221121111212221221111211112212212112222221221121211212111111111111111111111", "positions_angstrom": [[6.169, 8.598, 8.48], [0.796, 10.504, 11.48], [9.938, 3.215, 9.568], [9.89, 9.892, 10.956], [7.906, 5.081, 12.038], [3.147, 6.063, 6.72], [3.98, 5.504, 10.012], [7.966, 6.501, 5.977], [5.462, 8.146, 9.858], [9.277, 7.674, 13.051], [6.404, 3.089, 15.445], [3.481, 0.656, 8.14], [7.458, 3.971, 13.132], [1.668, 5.991, 7.41], [9.334, 7.93, 14.675], [1.436, 3.488, 6.111], [6.427, 8.943, 12.236], [1.369, 1.353, 12.183], [7.749, 8.847, 8.671], [8.867, 2.538, 14.919], [5.008, 1.318, 10.153], [2.432, 7.122, 11.454], [9.06, 3.06, 6.457], [9.16, 4.525, 7.101], [2.323, 1.757, 8.328], [10.579, 3.896, 10.893], [5.178, 5.08, 11.058], [2.443, 6.004, 10.266], [2.502, 4.258, 5.098], [5.231, 5.897, 5.32], [8.724, 7.812, 9.398], [9.374, 4.757, 11.485], [0.892, 1.212, 8.849], [1.892, 6.64, 8.89], [6.262, 7.743, 11.228], [7.694, 3.688, 14.706], [6.396, 6.218, 6.464], [1.678, 7.001, 12.886], [6.425, 4.864, 7.401], [9.197, 1.808, 7.49], [8.076, 6.526, 12.896], [5.918, 7.503, 7.32], [6.14, 3.351, 6.824], [2.119, 2.193, 6.775], [5.834, 2.175, 7.894], [2.959, 2.792, 9.436], [3.899, 4.96, 5.748], [5.409, 6.482, 11.899], [10.445, 3.09, 5.516], [4.702, 3.563, 6.075], [2.988, 3.52, 15.287], [2.914, 1.55, 11.745], [1.392, 4.816, 10.672], [0.494, 2.674, 11.885], [6.784, 4.786, 10.84], [3.888, 2.355, 10.734], [4.561, 3.618, 11.516], [9.214, 0.636, 10.07], [7.493, 2.953, 5.942], [2.873, 8.743, 16.41], [7.75, 7.234, 10.575], [10.016, 8.62, 9.951], [1.363, 1.066, 13.772], [9.209, 6.753, 8.308], [0.376, 6.528, 6.49], [5.028, 0.92, 8.558], [9.194, 9.16, 12.289], [9.854, 1.72, 8.973], [5.696, 10.062, 8.058], [9.309, 6.097, 6.86], [1.32, 4.409, 7.471], [2.072, 4.812, 14.939], [7.989, 10.536, 21.87], [7.849, 6.479, 17.983], [2.735, 2.8, 23.636], [6.239, 4.171, 22.161], [0.578, 4.282, 15.006], [7.965, 1.355, 17.924], [4.491, 6.755, 23.264], [2.847, 8.977, 19.866], [2.739, 4.17, 22.163], [6.372, 10.496, 18.152], [9.738, 9.422, 22.163], [9.649, 6.689, 19.782], [6.242, 5.61, 23.687], [8.01, 2.607, 19.547], [9.736, 5.309, 18.369], [7.988, 8.01, 21.679], [0.991, 6.757, 23.264], [0.986, 8.009, 21.679], [9.739, 8.051, 23.636], [6.232, 9.224, 20.007], [2.859, 10.161, 17.914], [6.241, 0.36, 23.686], [4.709, 7.612, 16.125], [2.329, 5.666, 13.575], [8.206, 5.054, 15.362], [8.003, 4.067, 18.191], [2.736, 8.05, 23.638], [1.693, 8.208, 13.974], [2.738, 9.421, 22.165], [7.991, 6.756, 23.263], [4.484, 8.009, 21.68], [4.384, 8.46, 14.385], [0.989, 1.507, 23.261], [0.989, 10.534, 21.873], [0.989, 2.658, 19.62], [6.253, 1.394, 19.7], [2.764, 3.926, 19.959], [2.496, 1.344, 19.29], [0.985, 2.758, 21.677], [0.888, 3.815, 17.916], [9.742, 9.144, 20.089], [2.666, 5.036, 18.091], [7.982, 7.829, 19.582], [9.739, 0.36, 23.687], [4.482, 2.758, 21.677], [6.166, 5.22, 18.315], [0.991, 5.286, 21.874], [2.74, 0.359, 23.687], [2.307, 0.836, 16.38], [6.236, 2.801, 23.632], [9.976, 6.559, 16.825], [4.637, 7.915, 19.624], [2.742, 5.608, 23.688], [4.489, 1.507, 23.262], [9.736, 2.801, 23.632], [4.489, 5.285, 21.873], [6.237, 8.051, 23.635], [9.739, 4.172, 22.161], [4.567, 1.024, 17.855], [7.99, 1.508, 23.26], [4.488, 10.534, 21.873], [9.879, 1.499, 19.573], [4.152, 6.375, 18.426], [6.238, 9.422, 22.162], [4.471, 2.453, 19.482], [7.984, 2.761, 21.676], [6.122, 3.876, 19.99], [8.03, 6.854, 15.954], [9.74, 5.61, 23.687], [1.428, 6.351, 18.851], [7.99, 5.287, 21.871], [9.781, 3.969, 20.066], [2.8, 10.036, 14.561], [0.937, 9.069, 18.018], [0.948, 7.766, 16.044], [7.976, 9.15, 18.047], [6.256, 6.638, 19.82], [6.649, 0.332, 16.039], [0.716, 2.206, 15.456], [8.226, 1.241, 16.028], [6.58, 8.228, 15.621], [9.717, 10.357, 18.251], [5.821, 5.952, 16.454], [10.598, 6.89, 12.545], [0.777, 7.926, 19.681], [4.504, 0.704, 14.362], [4.575, 2.197, 15.853], [4.472, 3.748, 17.915], [6.032, 9.726, 14.123], [4.874, 8.949, 17.832], [2.411, 5.945, 16.16], [9.952, 0.578, 16.258]]}, "run_times": ["melt and quench of 2 cells with the learned potential PET-MAD, 64 runs (164 atoms): 2,304 to 6,166 s each on 4 vCPUs (AMD EPYC, Intel Xeon).", "r²SCAN relaxation, 128 runs (164 atoms): 111 to 1,505 s each on 16 vCPUs (AMD EPYC, Intel Xeon).", "HSE06 single point, 4 runs (164 atoms): 470 to 1,416 s each on 16 vCPUs (AMD EPYC, Intel Xeon)."]}